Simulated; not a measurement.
{"formula": "PtAlO2", "space_group": "P6_3/mmc", "property": "Bader charges", "method": {"name": "r²SCAN, with Bader's analysis of the density", "program": "our DFT code", "known_error": "In our tests on over 100 crystals, our DFT code's and VASP's mean charges of an element differed by 0.01 e in the median, and by about 0.3 e at most, in perchlorates, where our DFT code's match a calculation with all the electrons."}, "notes": ["A Bader charge is not an oxidation state: in a salt it's usually smaller, and in an alloy it also counts how the atoms share the space.", "Our own script averages the atoms' charges, and gives any maximum of the density on a bond between two like atoms of a non-metal or metalloid to those atoms.", "Electrons between the atoms, as in an electride, count as an atom's unless the density has a maximum there.", "The values leave out spin–orbit coupling."], "values": {"mean_charges_e": {"Pt": 0.44, "Al": 2.59, "O": -1.51}, "mean_basin_volumes_Å3": {"Pt": 16.6, "Al": 3.1, "O": 10.9}}, "structure": {"cell": {"a": 2.825, "c": 12.004}, "sites": [["Pt", "2c", "1/3", "2/3", 0.25], ["Al", "2a", 0, 0, 0], ["O", "4f", "1/3", "2/3", 0.0799]], "relaxed_in": "r²SCAN", "starting_structure": "a calculated one from the Alexandria database"}, "ground_state": {"method": "r²SCAN", "program": "our DFT code", "energy_above_hull_meV_per_atom": 0, "magnetic_order": "none"}, "run_times": {"this_property": ["Our DFT code, r²SCAN single point with Bader charges (8 atoms, 1,156 k-points): 9 s on 4 vCPUs (AMD EPYC)."]}}